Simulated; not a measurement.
{"formula": "Sr3CuIrO6", "space_group": "C2/c", "property": "effective masses", "method": {"name": "r²SCAN without spin–orbit coupling or phonons, as the bare bands' conductivity masses, averaged over each edge's carriers at 300 K", "program": "The DFT code and BoltzTraP2 26.3.1"}, "notes": ["A carrier's mass is the harmonic mean over directions.", "The distance to the next band is the least at one k-point, among the states within 0.1 eV of the edge.", "Spin–orbit coupling on its heavy atoms can change the masses markedly.", "The moments are held in their order, which a real crystal may have lost at 300 K. Another order, even of nearly the same energy, can halve or double a heavy mass.", "Coordinates of k are in the reciprocal axes of the conventional cell.", "The remaining notes are on the crystal's structure and ground state.", "The ground state's two gaps alone don't show whether spin–orbit coupling has inverted the bands.", "The magnetic orders were compared without spin–orbit coupling, which is strong on Ir, and can change which is lowest.", "r²SCAN can choose the wrong magnetic order, or give one to a crystal that really has none."], "caution": "Some of these results are doubtful; see the notes after them.", "structure": {"cell": {"a": 9.298, "b": 9.752, "c": 6.696, "beta": 91.3}, "sites": [["Sr", "4e", 0, 0.1034, 0.25], ["Sr", "8f", 0.1858, 0.4239, 0.3762], ["Cu", "4e", 0, 0.6874, 0.25], ["Ir", "4c", 0.25, 0.25, 0], ["O", "8f", 0.057, 0.3412, 0.0351], ["O", "8f", 0.1463, 0.0758, 0.9297], ["O", "8f", 0.2111, 0.3179, 0.7159]], "relaxed_in": "r²SCAN", "starting_structure": "a measured one from the Crystallography Open Database"}, "values": {"electron_mass_mₑ": 15, "electron_masses_by_direction_mₑ": {"at 43° from the normal to the ab plane": 12, "along b": 15, "at 43° from a": 20}, "electron_density_of_states_mass_mₑ": 11, "effective_density_of_conduction_states_at_300_K_per_cm3": 9.8e+20, "conduction_bottom_at": "zone-boundary point k = (0, 1, 0)", "distance_to_the_next_conduction_band_of_its_spin_eV": 0.31, "hole_mass_mₑ": 4.2, "hole_masses_by_direction_mₑ": {"along b": 2.3, "at 11° from a": 4.8, "at 11° from the normal to the ab plane": 14}, "hole_density_of_states_mass_mₑ": 5.4, "effective_density_of_valence_states_at_300_K_per_cm3": 3.2e+20, "valence_top_at": "zone-boundary point k = (0, 1, 0)", "distance_to_the_next_valence_band_of_its_spin_eV": 0.18}, "ground_state": {"method": "r²SCAN", "program": "dft", "energy_above_hull_meV_per_atom": 0, "magnetic_order": "antiferromagnetic"}, "notes_on_the_results": {"notes": ["The gap of these bands, 0.34 eV, is well under HSE06's, 1.62, but HSE06 can overstate the gaps of such compounds, so either may be the nearer.", "The real crystal may be a metal, without these band edges.", "The remaining notes are on the crystal's structure and ground state.", "Without a U, the gap in r²SCAN of a compound with moments on an open d shell can be several times too narrow."], "on_the_method": {"known_error": "We have no test on magnets or on bands as narrow as its electrons' and holes', whose masses depend strongly on the functional, and whose real carriers often hop as small polarons."}}, "run_times": {"this_property": ["r²SCAN single point with band energies, 6 runs (22 atoms, 288 k-points, spin-polarised): from 2.7 min (bands at 1 k-point) to 8.1 min (bands at 150 k-points) on 16 vCPUs, summing to 36 min.", "BoltzTraP2, band interpolation and Boltzmann transport (22 atoms, 10 bands, 503 irreducible k-points): 7 s on 4 vCPUs (Intel Xeon).", "Together these used 9.5 vCPU-hours."]}}